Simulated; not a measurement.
{"step": "CH2CCHCCH2* → CH2CCHCCH* + H*", "face": "RuAl(100)", "about": "Part of a network of reactions for the thermal atomic layer deposition of RuAl on itself. The slab was cut from the crystal at rev-vdW-DF2's lattice (a = 2.993 Å), and is 8.8 Å thick, with its lowest 57% of atoms held and Al outermost. In rev-vdW-DF2 it had the lowest surface energy of 8 endings of 5 low-index faces that aren't polar, each in its smallest cell, at chemical potentials midway between those of the film's equilibria with its two neighbouring solids. In rev-vdW-DF2's tests of this slab with Cl, CO and an adatom, a finer k-mesh than the energies' moved an energy of adsorption by up to 0.02 eV (0.9%), a wider cell (where the site was the same) by 0.02 eV (0.9%), and more held layers by 0.02 eV (1.2%), where the percentages are of those energies' mean size.", "method": "Plane-wave PAW DFT in our DFT code. rev-vdW-DF2 made the structures and vibrations, from starts that learned potentials proposed, and r²SCAN+rVV10, optB88-vdW and RPBE are single points on those structures. optB88-vdW is close kin to rev-vdW-DF2, so their agreement shows little, and RPBE has no dispersion, so it binds large fragments too weakly. A star marks what is adsorbed. Each fragment is alone in its cell on a clean face, where a film that grows is crowded and rough. Energies are electronic, with no zero-point energy unless they say so. The slab is Al48Ru36, with its lowest 48 atoms held, in a cell of 1.07 nm² by 25 Å, with a dipole correction. Its k-mesh is 2×2 shifted for structures and 3×3 for energies, which are extrapolated from a Gaussian smearing of 0.2 eV. Each energy had a search for lower electronic states. rev-vdW-DF2's also tested for a magnet, and the other methods have spin only where it found one. Wavenumbers are with the slab held still, so by the reduced mass the stretch of a bond to one of its atoms is too low, by up to about half where that atom is much the lighter. Reactants and products are each at their lowest found, and apart, from runs that aren't among those timed here. Atoms count as bonded within 1.22 times the sum of their covalent radii plus 0.1 Å, and hollows of different stacking aren't told apart.", "search": "The learned potential PET-MAD began 18 scans and 40 guesses with the bonds half made, and refined the lowest, which it also tried at 24 other places. Another learned potential climbed from 32 copies of the lowest tops. DFT tried 3 of the lowest paths, and a lower one may exist. Moves between sites and conformers are taken to be faster than the step. One calculator jumped between all these structures, which is the likely cause of any warning on its trajectory's energy.", "known_errors": ["Against 15 barriers of small molecules on Ru, Rh, Ir and NiAl, derived from measurements (three are those of functionals that match molecular beams, one of them RPBE), the mean absolute error was 0.41 eV (46% of the mean size) in rev-vdW-DF2, 0.50 (55%) in r²SCAN+rVV10, 0.35 (39%) in optB88-vdW and 0.16 (18%) in RPBE. On average rev-vdW-DF2 put the 7 from the gas 0.56 eV (77%) too low, the 5 splittings on the surface 0.29 eV (31%) too low and the 3 recombinations 0.28 eV (22%) too high. In rev-vdW-DF2, 29 differences between them of over 0.2 eV (0.87 on average) were 58% off, and 86% had the right sign. So rev-vdW-DF2 missed our pass mark (0.2 eV and 25%, with differences under 50% off and 85% right in sign). RPBE met it. Trends between faces are barely tested. No measured case had a halogen, a precursor or a large ligand, or was on Mo or a silicide.", "A random 162 steps were searched again on PET-MAD alone, about three times as hard and from another seed. In rev-vdW-DF2 its top was over 0.1 eV lower (about 14% of a typical barrier) in 24, and that much higher in 11. Only 10 of the lower ones were converged saddles that lead to the products, and those were at most 0.5 eV lower.", "As a test of the program alone, VASP made r²SCAN+rVV10 single points on the same structures for 1099 steps of smaller fragments without spin. Its barriers differed from our DFT code's by a mean 0.004 eV (0.6% of their mean size), and by at most 0.03."], "outcome": "The top is a saddle that was converged on DFT's forces, with a negative curvature along its mode. DFT relaxations from its two sides gave the structures before and after it. Those could stop at 0.05 eV/Å, so either may be a shelf and no true minimum.", "top_above_the_reactants_eV": {"rev-vdW-DF2": 0.95, "r²SCAN+rVV10": 0.82, "optB88-vdW": 1.16, "RPBE": 1.4, "range": "0.58 eV, 54% of their mean size (0.34 eV without RPBE)"}, "reaction_energy_eV": {"rev-vdW-DF2": 0.21, "r²SCAN+rVV10": 0.09, "optB88-vdW": 0.42, "RPBE": 0.59, "range": "0.50 eV, 153% of their mean size (0.33 eV without RPBE)", "signs": "agree"}, "rates": {"about": "By transition-state theory, at kT/h over the highest in free energy of the top and the two sides, with no tunnelling, diffusion or count of equivalent paths. Where two fragments meet, a constant is per site, and is to be multiplied by both coverages. The adsorbate's atoms vibrate harmonically on a rigid slab, with imaginary modes and those under 50 cm⁻¹ raised to that, which understates the entropy of what is loosely bound.", "°C": [200, 300, 400], "forward": {"rev-vdW-DF2_zero_point_change_to_the_top_eV": -0.16, "rev-vdW-DF2_prefactor_over_the_top_at_300_°C_per_s": "1.1e+12", "log10_rate_constant_per_s": {"rev-vdW-DF2": [3.6, 5.1, 6.1], "r²SCAN+rVV10": [5.0, 6.2, 7.1], "optB88-vdW": [1.4, 3.3, 4.6], "RPBE": [-1.2, 1.1, 2.8], "range": [6.2, 5.1, 4.3], "range_without_RPBE": [3.6, 2.9, 2.5]}}, "backward": {"rev-vdW-DF2_zero_point_change_to_the_top_eV": -0.01, "rev-vdW-DF2_prefactor_over_the_top_at_300_°C_per_s": "8.4e+12", "log10_rate_constant_per_s": {"rev-vdW-DF2": [5.1, 6.5, 7.5], "r²SCAN+rVV10": [5.2, 6.6, 7.5], "optB88-vdW": [5.2, 6.5, 7.5], "RPBE": [4.4, 5.9, 7.0], "range": [0.8, 0.7, 0.5], "range_without_RPBE": [0.1, 0.1, 0.0]}}}, "in_rev-vdW-DF2": {"apart": {"CH2CCHCCH2*": "C to 1 Al (×3)", "CH2CCHCCH*": "C to 2 Al (×2); C to 4 Al and 1 Ru; C to 3 Al and 1 Ru; C to 1 Al", "H*": "H to 1 Al"}, "along_the_path": {"before": {"eV_against_the_top_on_the_structures_mesh": -0.86, "parting_C1–H2_Å": 1.11, "bonded": "C to 1 Al (×2); C to 3 Al and 1 Ru (×2); C to 2 Al"}, "top": {"eV_against_the_top_on_the_structures_mesh": 0.0, "parting_C1–H2_Å": 1.77, "bonded": "C to 1 Al (×2); H to 1 Al; C to 3 Al and 1 Ru; C to 2 Al; C to 2 Al and 1 Ru"}, "after": {"eV_against_the_top_on_the_structures_mesh": -0.33, "parting_C1–H2_Å": 2.91, "bonded": "C to 1 Al (×3); H to 1 Al; C to 3 Al and 1 Ru; C to 2 Al and 1 Ru"}}, "at_the_top": {"bonds_to_the_slab_Å": {"C1–Al(s)": [2.01], "H2–Al(s)": [1.69], "C4–Al(s)": [2.06, 2.38, 2.51], "C4–Ru(s)": [2.28], "C5–Al(s)": [2.2, 2.54], "C7–Ru(s)": [2.22], "C7–Al(s)": [2.23, 2.4], "C8–Al(s)": [2.02]}, "own_bonds_Å": {"C1–C4": 1.41, "C4–C5": 1.47, "C5–C7": 1.41, "C7–C8": 1.49}, "bader_charge_e": -3.4, "bader_charges_e": {"C1": -0.61, "C4": -0.77, "C5": -0.34, "C7": -0.57, "C8": -0.57}, "work_function_eV": {"clean": 3.36, "with_it": 3.68}, "d_band_centre_of_the_bonded_atoms_when_clean_eV": -1.24, "largest_move_of_a_slab_atom_Å": 0.22, "wavenumbers_cm-1": "776i 152 185 228 278 300 384 422 460 522 541 567 571 669 821 899 921 973 1004 1052 1111 1189 1284 1348 1385 1527 2887 2970 2972 2979", "structure_Å": "C1 0.00 0.00 1.76; H2 -1.56 -0.83 1.79; H3 -0.02 0.01 2.86; C4 0.85 -0.90 1.08; C5 1.61 -1.96 1.77; H6 1.48 -2.06 2.86; C7 2.65 -2.67 1.13; C8 3.36 -3.72 1.90; H9 4.45 -3.58 1.99; H10 2.92 -3.94 2.88; Al(s) -0.10 1.24 0.18; Al(s) -1.73 -1.24 0.16; Ru(s) 0.44 -0.89 -1.16; Al(s) 2.54 -0.32 0.06; Al(s) 0.71 -3.06 0.08; Ru(s) 2.88 -2.56 -1.08; Al(s) 3.31 -4.77 0.17"}}, "run_times": ["a search for a fragment's poses with the learned potential PET-MAD (94 atoms): 848 s on 16 vCPUs (AMD EPYC).", "a search for a step's saddles with the learned potential PET-MAD (94 atoms): 573 s on 16 vCPUs (AMD EPYC).", "rev-vdW-DF2 search for a saddle and its ends in our DFT code, with the learned potential PET-MAD choosing the steps, 2 runs (94 atoms): 565 to 700 s each on 16 vCPUs (AMD EPYC).", "rev-vdW-DF2 relaxation of a slab in our DFT code (84 atoms): 28 s on 16 vCPUs (AMD EPYC).", "rev-vdW-DF2 single point on a slab in our DFT code, with a search for lower electronic states, 3 runs (84 to 94 atoms): 19 to 363 s each on 16 vCPUs (AMD EPYC).", "r²SCAN+rVV10 single point on a slab in our DFT code, with a search for lower electronic states, 2 runs (84 to 94 atoms): 89 to 166 s each on 16 vCPUs (AMD EPYC).", "optB88-vdW single point on a slab in our DFT code, with a search for lower electronic states, 2 runs (84 to 94 atoms): 42 to 55 s each on 16 vCPUs (AMD EPYC).", "RPBE single point on a slab in our DFT code, with a search for lower electronic states, 2 runs (84 to 94 atoms): 21 to 69 s each on 16 vCPUs (AMD EPYC).", "searches for saddles and their ends with a learned potential, and not DFT (94 atoms): 9 s on one shared H100.", "rev-vdW-DF2 force constants of an adsorbate by finite differences in our DFT code, 2 runs (94 atoms): 473 to 547 s each on 16 vCPUs (AMD EPYC)."]}